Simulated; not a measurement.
{"film": "amorphous In–Ga–Zn oxide (In:Ga:Zn = 4:1:1)", "defect": "one added H", "method": "Plane-wave PAW DFT in VASP 6.6.1, with the potentials In_d, Ga_d_GW, Zn, O and H, at 450 eV, in a periodic amorphous cell of about 72 metal atoms, made self-consistent at the one k-point (¼, ¼, ¼). Each run begins with a rough one in PBEsol, which in a charged cell gives a BRMIX warning, as it starts from neutral atoms. Every run is a single point at a structure that r²SCAN relaxed in our DFT code, in a cell that a learned potential had quenched. A defect's structure is a minimum from a search about one site. It needn't be the lowest there, nor its charge the stable one. The cell has one defect for about 100 O, and a uniform background cancels any charge. Its O are matched to the perfect film's by the least movement, which also names any vacant site, and a distance from the defect is from the nearest of that site and its H. r²SCAN and LAK are meta-GGAs, and HSE06 is a screened hybrid. A quadrupole coupling, as NMR sees it, is C_Q = eQV_zz/h, where V_zz is the largest principal value in size of the electric field gradient at the nucleus, with the atoms at rest and no spin. η is that tensor's asymmetry, from 0 to 1, and near 1 the sign of C_Q means little. Q is 2.85783 for ²H, −25.58 for ¹⁷O, 772 for ¹¹⁵In, 107 for ⁷¹Ga and 122 for ⁶⁷Zn, in mb (Pyykkö, Mol. Phys. 116, 1328, 2018), the last good to 8%. The cores are frozen, so their polarisation is left out. The atoms described are any H, any hydroxyl's O, the nearest metal to any H on metal and, where electrons are trapped, the nearby metal or pair of metals whose spheres gain most s electrons in r²SCAN. Beside an H, those must also match the metals that hold the electrons in our DFT code. If that leaves no O or no metal, the most changed one is added, which is that within 4 Å whose 1s level the defect moves most, up or down. In, Ga and Zn count as bonded to O within 2.65, 2.35 and 2.5 Å, and to H within 2.45, 2.2 and 2.25, and H to O within 1.3.", "film's_making": "The film is modelled by 7 cubic, periodic and stoichiometric cells of 174 atoms, with no surface and no hydrogen of their own. A learned potential cooled each from a melt, at 10 K/ps from 1,900 to 700 K, at no pressure. 1 more of this film's cells was dropped for beginning to crystallise. r²SCAN relaxed the cells to zero pressure, though a cube keeps a shear stress of about 1 GPa, and aged them: it put a vacancy (neutral, and +2) or a proton at each O, or a hydride beside each metal atom, relaxed, undid that and relaxed again, and kept any form that was over 0.04 eV lower with no O–O or metal–metal bond. A wider search can still find lower ones. A sputtered or ALD film isn't made so, and its structure may differ.", "known_errors": "Against PySCF's r²SCAN with all electrons in 11 small molecules, the gradients at In, Ga and Zn were on average 10 to 12% too small with the usual potentials, and 2 to 4% with semicore ones, which free the next s and p shells. With either they were about 4% too small at O, and 3% too large at H. In four cells of amorphous InGaZnO₄, semicore potentials raised In's by 10%, Ga's by 9% and Zn's by 4%. No value here is corrected for that. In five defects' cells with the usual potentials, a cutoff of 600 eV or four k-points moved an element's in r²SCAN by under 1% on average. No larger cell was tried, and no second code has repeated a film.", "lab_check": "Against seven measured couplings of Zn, Ga and O in crystalline oxides and hydroxides, r²SCAN's median miss was 20%, which misses our bar of 15%, LAK's 20% and HSE06's 18%. r²SCAN's were 20 to 26% too small at three Ga, 43% at the one Zn, and up to 17% too large at three O. With semicore potentials, which we tried afterwards, its median miss was 18%. We found none at In or H, or in a film.", "series": "Quadrupole couplings: added H atoms in amorphous In–Ga–Zn oxide (In:Ga:Zn = 4:1:1)", "cell": {"name": "cell 6, site 173, from a later search", "atoms_with_no_defect": "In48 Ga12 Zn12 O102", "side_Å": 13.17, "film's_density_g/cm³": 6.37}, "charge": "+1", "hydrogen_is": "a hydroxyl", "atoms_within_4_Å_of_the_defect_or_described_below,_by_their_numbers_in_this_cell,_xyz_in_Å": "H 174: 0.00 0.00 0.00; O 130: 0.97 -0.14 0.12; O 114: -1.59 0.48 -0.52; O 79: -1.02 -2.30 -0.67; Ga 58: 2.08 1.48 0.91; Ga 51: -2.42 -1.20 -0.25; In 16: 2.14 -0.70 -1.65; In 37: -0.93 1.08 -2.41; O 98: 0.43 -0.58 -2.88; In 35: 1.93 -1.67 1.52; Zn 70: -1.01 -0.48 2.86; O 173: -2.61 -0.67 1.55; O 163: 0.80 2.80 1.22; O 120: 0.40 2.52 -1.87; O 127: 2.29 0.30 2.30; O 104: 0.23 -1.97 2.66; In 42: -2.89 1.53 0.70; O 154: 3.05 1.16 -0.78; O 131: 3.21 -1.92 -0.23; In 41: -0.62 -2.47 -2.84; O 152: -0.47 1.17 3.63; Zn 66: 0.42 3.82 -0.46", "nuclei": [{"nucleus": "²H of atom 174", "is": "a hydroxyl's H", "neighbours_(and_how_many_O_each_metal_has)": "nearest O at 0.986 and 1.74 Å; its O has Ga at 2.12 Å (5 O), In at 2.19 Å (6 O), In at 2.29 Å (6 O)", "C_Q_MHz": {"r²SCAN": 0.229, "LAK": 0.228, "HSE06": 0.23}, "η": {"r²SCAN": 0.03, "LAK": 0.03, "HSE06": 0.03}}, {"nucleus": "¹⁷O of atom 130", "is": "a hydroxyl's O", "neighbours_(and_how_many_O_each_metal_has)": "Ga at 2.12 Å (5 O), In at 2.19 Å (6 O), In at 2.29 Å (6 O); H at 0.986 Å", "from_the_defect_Å": 0.99, "in_the_perfect_film": "Ga at 1.84 Å (5 O), In at 2.09 Å (5 O), In at 2.17 Å (6 O)", "moved_from_there_Å": 0.49, "in_the_perfect_film_in_r²SCAN": {"C_Q_MHz": 4.84, "η": 0.64}, "C_Q_MHz": {"r²SCAN": -4.99, "LAK": -5.18, "HSE06": -5.07}, "η": {"r²SCAN": 0.28, "LAK": 0.26, "HSE06": 0.27}}, {"nucleus": "⁶⁷Zn of atom 66", "is": "the most changed metal within 4 Å", "neighbours": "O at 1.86, 1.91, 2.01 and 2.17 Å; nearest metal In at 3.10 Å", "from_the_defect_Å": 3.87, "in_the_perfect_film": "O at 1.84, 2.00, 2.04 and 2.05 Å; nearest metal Ga at 2.81 Å", "moved_from_there_Å": 0.15, "in_the_perfect_film_in_r²SCAN": {"C_Q_MHz": -28.4, "η": 0.56}, "C_Q_MHz": {"r²SCAN": -26.5, "LAK": -26.8, "HSE06": -27.9}, "η": {"r²SCAN": 0.74, "LAK": 0.74, "HSE06": 0.7}}], "other_atoms_within_4_Å": {"columns": "the atom (and its neighbours), its distance from the defect in Å, C_Q in MHz in the perfect film in r²SCAN, the same here in r²SCAN, LAK and HSE06, and η here in r²SCAN", "rows": ["O 114 (In2Ga) 1.74 5.56 3.81 3.58 3.99 0.56", "O 79 (InGa2) 2.60 5.87 5.76 5.46 5.92 0.64", "Ga 58 (5 O) 2.71 -21.0 12.4 12.8 13.0 0.92", "Ga 51 (4 O) 2.72 -11.8 16.1 16.3 16.7 0.58", "In 16 (6 O) 2.79 201 237 236 248 0.53", "In 37 (5 O) 2.80 215 163 160 170 0.37", "O 98 (In4) 2.97 1.75 -1.63 -1.60 -1.66 0.87", "In 35 (6 O, was 5 O) 2.97 -173 -208 -208 -223 0.60", "Zn 70 (4 O) 3.07 23.8 24.0 24.5 24.6 0.76", "O 173 (In2GaZn) 3.11 2.46 2.46 2.24 2.66 0.63", "O 163 (InGaZn2) 3.16 -3.13 -3.00 -2.89 -3.12 0.52", "O 120 (In2Zn, was In2GaZn) 3.16 -3.19 4.39 4.05 4.63 0.47", "O 127 (In2Ga, was In3) 3.26 5.65 2.89 2.67 3.10 0.93", "O 104 (InZn2) 3.32 5.11 5.47 5.00 5.75 0.23", "In 42 (5 O) 3.34 279 277 274 293 0.55", "O 154 (In2GaZn) 3.35 -1.13 2.03 1.96 2.02 0.66", "O 131 (In4, was In3) 3.75 2.14 -1.97 -1.88 -2.06 0.95", "In 41 (6 O) 3.82 -143 -139 -137 -147 0.74", "O 152 (InZn2) 3.85 5.21 5.29 4.92 5.49 0.08"]}, "run_times": ["r²SCAN ground state, with core levels and field gradients, in VASP, 2 runs (174 to 175 atoms): 809 to 996 s each on 16 vCPUs (AMD EPYC, Intel Xeon).", "LAK ground state, with core levels and field gradients, in VASP (175 atoms): 1,045 s on 16 vCPUs (AMD EPYC).", "HSE06 ground state, with core levels and field gradients, in VASP (175 atoms): 2,201 s on 16 vCPUs (AMD EPYC)."]}